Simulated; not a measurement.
{"formula": "La2GaSi3", "space_group": "Imm2", "property": "electric field gradients and quadrupole couplings", "method": {"name": "r²SCAN", "program": "dft", "known_error": "In our tests on 74 crystals, 83 quadrupole couplings of various elements lay typically 10% from the measured ones, and within 25% four times in five, though small ones can be far off."}, "notes": ["The gradients are for atoms at rest. Vzz is the tensor's principal value of largest size. A coupling is the size of eQVzz/h, for the isotope's tabulated quadrupole moment Q (Stone, IAEA, INDC(NDS)-0833, 2021). A site's number counts its element's sites in the structure's order."], "caution": "Some of these results are doubtful; see the notes after them.", "values": {"sites": {"La1": {"Vzz_1e21_V_per_m2": 3.08, "asymmetry": 0.22, "isotope": "139La", "quadrupole_coupling_size_MHz": 15.3, "highest_NQR_line_MHz": 3.27}, "La2": {"Vzz_1e21_V_per_m2": 3.06, "asymmetry": 0.88, "isotope": "139La", "quadrupole_coupling_size_MHz": 15.2, "highest_NQR_line_MHz": 3.0}, "Ga": {"Vzz_1e21_V_per_m2": -3.24, "asymmetry": 0.96, "Vzz_axis": "along b", "isotope": "69Ga", "quadrupole_coupling_size_MHz": 13.4, "highest_NQR_line_MHz": 7.65}, "Si1": {"Vzz_1e21_V_per_m2": 3.5, "asymmetry": 0.88}, "Si2": {"Vzz_1e21_V_per_m2": -3.3, "asymmetry": 0.84}, "Si3": {"Vzz_1e21_V_per_m2": -3.01, "asymmetry": 0.42}}}, "structure": {"cell": {"a": 4.333, "b": 4.387, "c": 13.997}, "sites": [["La", "2a", 0, 0, 0], ["La", "2b", 0, 0.5, 0.2443], ["Ga", "2a", 0, 0, 0.4138], ["Si", "2a", 0, 0, 0.5849], ["Si", "2b", 0, 0.5, 0.6617], ["Si", "2b", 0, 0.5, 0.8287]], "relaxed_in": "r²SCAN", "starting_structure": "a calculated one, made by putting other elements into a structure from the Materials Project or the Crystallography Open Database and relaxing it with the learned potential PET-OMat"}, "ground_state": {"method": "r²SCAN", "program": "dft", "energy_above_hull_meV_per_atom": 0, "magnetic_order": "none"}, "notes_on_the_results": {"notes": ["By Löwdin's projections, Ga's p orbital along the axis of Vzz holds 0.90 electrons, and the two across it 0.73 each on average. These counts move charge from anions to cations, so they compare only between sites with like neighbours, and to about 0.03 electron. In our tests an imbalance of under 0.2 electron followed the gradient poorly.", "At La1, La2, Si1, Si2 and Si3, a coarser mesh of k-points may change the gradient by up to a quarter, or by 0.04 × 10²¹ V/m² where it is small.", "Where the asymmetry is near 1, Vzz's sign and axis say little."]}, "run_times": {"this_property": ["r²SCAN single point with electric field gradients, 2 runs (6 atoms): 13 s (1,536 k-points) and 19 s (3,087 k-points) on 16 vCPUs (AMD EPYC).", "r²SCAN single point (6 atoms, 720 k-points): 31 s on 4 vCPUs (AMD EPYC).", "Together these used 11 vCPU-minutes."]}}